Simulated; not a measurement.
{"material": "amorphous Hf₇₆Sc₁₈Zr₆ oxide", "family": "amorphous high-κ oxides", "design": {"base": "Hf", "second": "Zr", "second_percent": 6, "third": "Sc", "third_percent": 18, "fourth": null, "fourth_percent": 0, "nitrogen": 0}, "nominal_atomic_percent": {"Hf": 26.12, "O": 65.64, "Sc": 6.19, "Zr": 2.06}, "method": "The learned potential PET-MAD-S 1.6 cooled 6 melts of about 99 atoms (starting temperature 4300 to 4500 K) at 94 to 860 K/ps, with its pressure corrected to DFT's, to 45% of their starting temperature, and then to 300 K in a few ps. r²SCAN+rVV10 then relaxed each glass's atoms and volume at 0 K. Springs kept the hot anions from pairing. So fast a quench leaves more disorder than a real glass has, and the composition may really crystallise or unmix. VASP then calculated the cells in r²SCAN+rVV10 at one k-point, without spin. A cell counts as relaxed if no force is over 0.15 eV/Å. A learned potential proposes how the ions follow a strain or a field, and directions in which it slides are pinned. That can leave one cell's modulus a fifth too high. The moduli are Voigt's averages, an upper bound. Neighbours are counted within 1.32 times the cation's usual distance to its three nearest anions, and their means are over the cations. The mean bond length averages each kind of bond's median. The formation energy is from the elements' crystals and molecules, whose runs had their own cutoff and k-meshes, with no correction. The electrons' responses are plain r²SCAN's. The spectrum is of independent electrons on a finer mesh, with the empty bands raised by HSE06's shift. Tauc's line is fitted where α is 30,000 to 200,000 per cm, and no gap is given where it ends well below the cells' lowest transitions. The index is at 633 nm, from ε∞ in a finite field, with that spectrum's dispersion.", "check_against_measurements": {"summary": "Against measurements on dense films and bulk glasses of oxides and oxynitrides, this method's mean error, and its root-mean-square error in a change, were: density 1% low and 5% (45 cases); Young's modulus 18% low and 21% (29 cases); index 1% high and 3% (34 cases); dielectric constant κ 3% low and 37% (76 cases); Tauc gap 13% low and 23% (31 cases, and 1 with no value). Over amorphous materials of all sorts, they were 1% high and 2% for 50 bond lengths, and 1% high and 13% for 53 coordination numbers. No formation energy or thermal conductivity was compared.", "properties": {"density": {"bar": "met", "least_change_taken_as_resolved": "12%"}, "Young's modulus": {"bar": "missed, with an error in a change of 21% (23% among films), against a bar of 11% and 64% for predicting no change", "least_change_taken_as_resolved": "26%"}, "refractive index": {"bar": "missed, with an error in a change of 4.1% among films, against a bar of 3.5% and 19% for predicting no change", "least_change_taken_as_resolved": "7%"}, "dielectric constant κ": {"bar": "missed, with an error in a change of 37% (45% among films), against a bar of 15% and 90% for predicting no change", "least_change_taken_as_resolved": "57%"}, "Tauc gap": {"bar": "missed, with an error in a change of 23%, against a bar of 9% and 39% for predicting no change", "least_change_taken_as_resolved": "26%"}, "mean bond length": {"bar": "missed, with an error in a change of 2.7% among films, against a bar of 2% and 22% for predicting no change", "least_change_taken_as_resolved": "4%"}, "mean coordination number": {"bar": "missed, with an error in a change of 13% (15% among films), against a bar of 10% and 69% for predicting no change", "least_change_taken_as_resolved": "17%"}}}, "density_g_per_cm3": {"mean": 8.514, "standard_error": 0.109, "cells": 6}, "youngs_modulus_gpa": {"mean": 143.883, "standard_error": 7.383, "cells": 6}, "refractive_index": {"mean": 2.112, "standard_error": 0.017, "cells": 4}, "static_dielectric_constant": {"mean": 20.796, "standard_error": 1.349, "cells": 4}, "tauc_gap_ev": {"mean": 5.271, "standard_error": 0.062, "cells": 4}, "mean_coordination": {"mean": 6.461, "standard_error": 0.059, "cells": 6}, "mean_bond_length_angstrom": {"mean": 2.114, "standard_error": 0.004, "cells": 6}, "formation_energy_ev_per_atom": {"mean": -3.741, "standard_error": 0.006, "cells": 6}, "reuss_lower_bound_on_youngs_modulus_gpa": 126.341, "neighbours": {"Hf": {"O": {"number": 6.506, "median_distance_angstrom": 2.11}}, "O": {"Hf": {"number": 2.603, "median_distance_angstrom": 2.11}, "Sc": {"number": 0.577, "median_distance_angstrom": 2.121}, "Zr": {"number": 0.2, "median_distance_angstrom": 2.138}}, "Sc": {"O": {"number": 6.25, "median_distance_angstrom": 2.121}}, "Zr": {"O": {"number": 6.5, "median_distance_angstrom": 2.138}}}, "spectrum": {"note": "Near and below the gap it includes the defect states that so fast a quench leaves.", "photon_energy_ev": [4.3, 4.8, 5.3, 5.8, 6.3, 6.8, 7.3, 7.8, 8.3], "epsilon_2": [0.0, 0.0, 0.039, 0.357, 1.217, 2.561, 4.144, 5.138, 5.604]}, "notes_on_the_results": {"remarks": ["3 of the 6 melts showed Bragg peaks at first, and ended amorphous only when cooled again, faster.", "HSE06's highest filled and lowest empty levels at Γ, which may be a defect's, lie 5.23, 4.89, 5.26, 4.93 eV apart in the cells. It puts the six levels on each side of the gap 1.13 eV further apart, on average, than r²SCAN does.", "Tauc's line is fitted to the cells' mean r²SCAN spectrum of independent electrons, raised by that much, where α is 30,000 to 200,000 cm⁻¹. α first reaches 10,000 cm⁻¹ at 5.45 eV and 100,000 cm⁻¹ at 6.15 eV.", "The cells' own indices are 2.075, 2.134, 2.090, 2.146, and those cells' mean density is 8.482 g/cm³."]}, "run_times": ["melt and quench on the learned potential PET-MAD-S 1.6 (with VASP's single points, to correct its pressure), 6 runs (99 atoms): 7,418 to 11,826 s each on 4 vCPUs (AMD EPYC).", "r²SCAN+rVV10 relaxation in VASP, 6 runs (99 atoms): 597 to 2,072 s each on 16 vCPUs (AMD EPYC, Intel Xeon).", "r²SCAN response to a field in VASP, 4 runs (99 atoms): 1,977 to 2,733 s each on 16 vCPUs (AMD EPYC).", "r²SCAN+rVV10 force constants in VASP, 4 runs (99 atoms): 685 to 1,197 s each on 16 vCPUs (AMD EPYC, Intel Xeon).", "r²SCAN+rVV10 elastic constants in VASP, 6 runs (99 atoms): 1,379 to 2,076 s each on 16 vCPUs (AMD EPYC, Intel Xeon).", "HSE06 levels in VASP, 4 runs (99 atoms): 198 to 399 s each on 16 vCPUs (AMD EPYC, Intel Xeon).", "r²SCAN optical spectrum in VASP, 4 runs (99 atoms): 641 to 1,258 s each on 16 vCPUs (AMD EPYC, Intel Xeon)."]}